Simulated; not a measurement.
{"formula": "PbNi2GeO6", "space_group": "R3", "property": "effective masses", "method": {"name": "r²SCAN+U without spin–orbit coupling or phonons, as the bare bands' conductivity masses, averaged over each edge's carriers at 300 K", "program": "The DFT code and BoltzTraP2 26.3.1"}, "notes": ["A carrier's mass is the harmonic mean over directions.", "The distance to the next band is the least at one k-point, among the states within 0.1 eV of the edge.", "A density-of-states mass is that of one band with both spins which would hold as many carriers.", "The moments are held in their order, which a real crystal may have lost at 300 K. Another order, even of nearly the same energy, can halve or double a heavy mass.", "These masses can depend strongly on the U, and with the same U two codes differed by a quarter in one of our tests. Real carriers in such a crystal may hop as small polarons, which are left out.", "Coordinates of k are in the reciprocal axes of the conventional cell.", "The remaining notes are on the crystal's structure and ground state.", "In our tests on oxides of divalent Mn or Ni, the gap in r²SCAN with a U was mostly too narrow, by up to 1.8 eV.", "r²SCAN+U can choose the wrong magnetic order, or give one to a crystal that really has none."], "caution": "Some of these results are doubtful; see the notes after them.", "values": {"electron_mass_mₑ": 0.29, "electron_masses_by_direction_mₑ": {"in the ab plane": 0.3, "along c": 0.28}, "electron_density_of_states_mass_mₑ": 0.28, "effective_density_of_conduction_states_at_300_K_per_cm3": 3.7e+18, "conduction_bottom_at": "Γ", "distance_to_the_next_conduction_band_of_its_spin_eV": 3.35, "distance_to_the_conduction_bottom_of_the_other_spin_eV": 0.0, "hole_mass_mₑ": 7.6, "hole_masses_by_direction_mₑ": {"in the ab plane": 6.6, "along c": 11}, "hole_density_of_states_mass_mₑ": 14, "effective_density_of_valence_states_at_300_K_per_cm3": 1.3e+21, "valence_top_at": "near k = (0.31, 0.11, 0.34)", "distance_to_the_next_valence_band_of_its_spin_eV": 0.0, "distance_to_the_valence_top_of_the_other_spin_eV": 0.07}, "structure": {"cell": {"a": 5.175, "c": 13.826}, "sites": [["Pb", "3a", 0, 0, 0], ["Ni", "3a", 0, 0, 0.208], ["Ni", "3a", 0, 0, 0.7152], ["Ge", "3a", 0, 0, 0.509], ["O", "9b", 0.0012, 0.3566, 0.7816], ["O", "9b", 0.0601, 0.6849, 0.2724]], "relaxed_in": "r²SCAN+U (U = 2.4 eV on Ni)", "starting_structure": "a calculated one from the Alexandria database"}, "ground_state": {"method": "r²SCAN+U", "program": "dft", "energy_above_hull_meV_per_atom": 65, "magnetic_order": "ferrimagnetic"}, "notes_on_the_results": {"notes": ["The gap of these bands, 0.78 eV, is well under HSE06's, 1.60, but HSE06 can overstate the gaps of such compounds, so either may be the nearer.", "The remaining notes are on the crystal's structure and ground state.", "Its opposed Ni moments are equal, as in an antiferromagnet, and it counts as ferrimagnetic only because no symmetry relates their sites."], "on_the_method": {"known_error": "We have no test on magnets or on bands as narrow as its holes', whose masses depend strongly on the functional and the U, and whose real carriers often hop as small polarons."}}, "run_times": {"this_property": ["r²SCAN+U single point with band energies, 5 runs (10 atoms, 392 k-points, spin-polarised): from 11 s (bands at 78 k-points) to 39 s (bands at 300 k-points) on 16 vCPUs, summing to 2.1 min.", "r²SCAN+U single point with band energies (10 atoms, 392 k-points, bands at 1 k-point, spin-polarised): 33 s on 4 vCPUs (Intel Xeon).", "BoltzTraP2, band interpolation and Boltzmann transport (10 atoms, 6 bands, 600 irreducible k-points): 9 s on 4 vCPUs (Intel Xeon).", "Together these used 36 vCPU-minutes."]}}